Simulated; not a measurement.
{"material": "amorphous LaAlO₃", "defect": "Ta in place of La", "method": "These results are calculated by density functional theory, in the hybrid HSE06 unless a key names another functional. The film is modelled by 6 periodic cells, with no surface, which were chosen from 8 for a low energy and a wide gap. First the learned potential PET-MAD-S 1.6 quenched them from the melt at about 60 K/ps, with springs to keep hot anions from pairing. r²SCAN then aged each by keeping whichever of over 100 local disturbances lowered it, and r²SCAN+rVV10 relaxed it to zero stress. Plain r²SCAN then relaxed its atoms once more. Each site is a random La atom of a cell. The film only relaxes about the defect, and isn't melted or annealed with it, so an impurity that was there during growth may be bonded otherwise. Our plane-wave PAW DFT code relaxed each charge at fixed volume and spin, first in r²SCAN (500 eV) from distorted starts and from the neighbouring charges' structures, and then in HSE06 (450 eV) from the best of those, at the k-point (¼, ¼, ¼), with Γ too for the band edges. Spin–orbit coupling and zero-point motion are left out. Charged cells have Kumagai and Oba's correction, and vertical levels that of Gake et al., both in our own code, with the film's dielectric constants from perturbation theory in r²SCAN, at Γ in one to three of its cells.", "known_error": "In our tests, mostly on vacancies, H and main-group guests in oxides and nitrides, a site's thermodynamic level in HSE06 moved by 0.05 eV in VASP at the same structures (root mean square), by 0.2 in a cell four times as large, and by 0.2 with 60% more starts, which moved a mean of six sites by 0.1. Most hardly moved, and a few by 1 eV or more. Those starts moved HSE06's vertical levels by 0.4 eV, and formation energies in both HSE06 and r²SCAN by 0.2, apart from two sites in Si₃N₄. Where we compared them, HSE06's gaps of such cells lay from about 1.5 eV under measured ones (SiO₂ and AlN) to about 1 over (Nb₂O₅), so whether a level near an edge is in a real film's gap isn't settled.", "check_against_measurements": "In HSE06, eleven vertical levels in amorphous oxides were 0.9 eV from measured absorption, photoemission and detrapping energies (root mean square), which misses our bar of 0.6, though an absorption also has the attraction that these leave out. The error in a change was 1.2 eV, against 2.1 for predicting none. HSE06's thermodynamic levels in two silicate glasses failed against redox potentials in melts: under 80% of pairs were in order, and changes were worse than predicting none. A melt compensates each charge and these cells don't, and the errors follow the defect's charge, by about 1 eV for each unit.", "definitions": "A level is the Fermi level at which two relaxed charges are equal in energy, whatever barrier lies between them. A vertical level keeps the atoms of its first charge, and has no attraction between electron and hole. Each method's edges are its own highest filled and lowest empty levels of the same cell with nothing added. They can be tail states, and they and the film's own traps can lie on the miscoordinated atoms that a fast quench leaves. U is the level at which a charge gains an electron less that at which it loses one. It is given only at sites where every carrier is on or beside the defect, and the spin on the Ta changes in both steps with no bond between anions made or broken, so its mean needn't be the difference of the mean levels. A carrier counts as spread if under about half of it lies in a sphere of 15 atoms' volume. So small a cell can't hold a shallow, hydrogen-like state. A state with no unpaired electron is spin-restricted. Each method has its own state of each charge, which is the lowest that it found, except that one with a spread carrier has to be 0.7 eV lower to count, and one with a carrier trapped elsewhere 0.5 eV. Charges that weren't tried can be lower, as the film itself can trap further carriers. A bond is any contact within 0.45 Å of the covalent radii's sum that no third atom bridges at over 80°. Formation energies have the Fermi level at the method's own valence edge, and exchange atoms with bcc Ta and double hcp La. They leave out what the glass itself gained, where undoing the defect shows a gain. If the Ta held all the change, its formal valence would be the charge plus 3. An atom's spin or share is that in its Voronoi cell.", "charges_tried": ["+2", "+1", "0", "−1"], "site": "1 of 6", "place_angstrom": [2.09, 5.69, 7.29], "bonds_of_the_La_that_was_there_in_r2scan": "O at 2.27, O at 2.37, O at 2.42, O at 2.46, O at 2.48, O at 2.52 Å", "the_host_cells_atoms_by_number_of_bonds_in_r2scan": {"Al": {"4": 18, "5": 3}, "La": {"6": 6, "7": 9, "8": 5, "9": 1}, "O": {"3": 19, "4": 42, "5": 2}}, "structure_before_relaxing_made_from_the_r2scan_host": {"lattice_angstrom": [[11.308, -0.097, 0.206], [-0.097, 11.416, 0.007], [0.204, 0.007, 11.607]], "positions_angstrom": {"Al1": [1.47, 2.74, 6.25], "Al2": [2.61, 8.55, 4.9], "Al3": [5.11, 5.37, 9.05], "Al4": [10.72, 0.56, 5.37], "Al5": [3.9, 3.0, 1.41], "Al6": [9.84, 9.94, 7.42], "Al7": [2.59, 4.5, 3.79], "Al8": [10.85, 7.65, 5.43], "Al9": [9.4, 4.23, 0.49], "Al10": [3.88, 0.74, 11.05], "Al11": [4.68, 2.21, 4.29], "Al12": [1.26, 10.45, 0.66], "Al13": [3.54, 9.13, 10.35], "Al14": [1.08, 6.88, 10.67], "Al15": [7.06, 7.38, 7.76], "Al16": [10.46, 9.15, 10.4], "Al17": [0.74, 9.8, 3.15], "Al18": [0.61, 4.41, 1.35], "Al19": [4.67, 7.02, 3.39], "Al20": [3.34, 0.16, 5.91], "Al21": [7.64, 9.97, 2.11], "La22": [6.93, 4.98, 2.39], "La23": [7.05, 3.17, 10.75], "La24": [7.0, 4.27, 6.32], "La25": [4.63, 10.68, 2.52], "La26": [1.61, 1.46, 2.86], "La27": [3.55, 5.96, 0.56], "La28": [10.14, 7.19, 1.77], "La29": [7.06, 10.79, 10.01], "La30": [7.03, 7.64, 11.42], "La31": [4.37, 8.85, 7.37], "La32": [9.77, 5.81, 8.59], "La33": [1.37, 3.31, 9.9], "La34": [1.24, 11.2, 8.58], "La35": [10.24, 0.76, 11.65], "La36": [6.98, 11.3, 6.13], "La37": [7.73, 7.98, 4.71], "La38": [4.73, 2.14, 8.08], "La39": [10.33, 4.53, 4.85], "La40": [9.42, 1.89, 8.11], "La41": [8.16, 1.67, 3.16], "O42": [8.83, -0.09, 1.9], "O43": [5.46, 1.11, 10.31], "O44": [1.05, 4.07, 3.05], "O45": [3.28, 5.95, 3.18], "O46": [8.37, 1.33, 10.23], "O47": [6.22, 4.05, 8.69], "O48": [2.42, 3.74, 0.78], "O49": [3.03, 7.37, 6.08], "O50": [0.83, 0.72, 0.96], "O51": [9.27, 3.98, 6.99], "O52": [4.03, 8.61, 3.82], "O53": [9.3, 4.18, 10.26], "O54": [8.14, 8.28, 2.21], "O55": [8.94, 9.78, 10.97], "O56": [5.25, 9.03, 9.96], "O57": [11.01, 3.25, 0.4], "O58": [10.76, 9.21, 8.68], "O59": [0.01, 11.2, 3.86], "O60": [0.2, 9.25, 1.59], "O61": [5.29, 3.91, 0.98], "O62": [2.28, 4.11, 5.46], "O63": [8.03, 6.43, 6.65], "O64": [5.95, 1.5, 3.35], "O65": [5.06, 2.96, 5.77], "O66": [0.86, 5.82, 9.3], "O67": [6.89, 10.2, 3.76], "O68": [5.47, 5.98, 10.64], "O69": [3.55, 4.52, 8.88], "O70": [0.3, 2.2, 5.05], "O71": [9.04, 0.99, 5.26], "O72": [10.21, 4.85, 2.09], "O73": [9.87, 6.86, 4.19], "O74": [2.8, 9.53, 8.83], "O75": [7.05, 1.78, 7.45], "O76": [2.47, 1.4, 6.81], "O77": [3.68, 3.2, 3.19], "O78": [5.31, 6.98, 1.72], "O79": [2.21, 10.49, 2.44], "O80": [11.23, 1.38, 9.61], "O81": [0.78, 3.56, 7.61], "O82": [0.45, 10.33, 10.75], "O83": [5.43, 6.63, 7.86], "O84": [3.59, 0.8, 4.32], "O85": [8.13, 3.95, 4.2], "O86": [8.21, 5.77, 0.66], "O87": [6.28, 10.05, 0.96], "O88": [6.06, 6.34, 4.24], "O89": [0.99, 5.96, 0.57], "O90": [4.71, 11.34, 6.86], "O91": [3.79, 1.29, 1.13], "O92": [8.23, 3.04, 1.16], "O93": [2.86, 1.42, 9.79], "O94": [11.26, 6.31, 6.47], "O95": [3.17, 10.48, 11.45], "O96": [10.81, 7.54, 10.97], "O97": [0.94, 8.45, 4.29], "O98": [9.76, 8.92, 5.99], "O99": [7.98, 7.35, 9.24], "O100": [2.65, 7.69, 10.85], "O101": [6.69, 8.86, 6.8], "O102": [10.95, -0.05, 6.99], "O103": [2.56, 10.01, 5.87], "O104": [8.41, 10.8, 7.94], "Ta105": [2.09, 5.69, 7.29]}}, "gap_in_hse06_ev": 5.22, "gap_in_r2scan_ev": 4.06, "levels": [{"charges": "+2/+1", "above_valence_edge_in_hse06_ev": 4.14, "below_conduction_edge_in_hse06_ev": 1.07, "above_valence_edge_in_r2scan_ev": 3.39}, {"charges": "+1/0", "above_valence_edge_in_hse06_ev": 4.78, "below_conduction_edge_in_hse06_ev": 0.44, "above_valence_edge_in_r2scan_ev": 3.93}, {"charges": "0/−1", "above_valence_edge_in_hse06_ev": 4.54, "below_conduction_edge_in_hse06_ev": 0.67, "above_valence_edge_in_r2scan_ev": 3.72, "notes_on_hse06": ["Here a carrier lies mainly on the film's atoms beyond the defect's first neighbours at charge −1, in a trap that the film has anyway or that the defect made."]}, {"charges": "+1/−1", "above_valence_edge_in_hse06_ev": 4.66, "below_conduction_edge_in_hse06_ev": 0.56, "above_valence_edge_in_r2scan_ev": 3.82, "notes_on_hse06": ["Here a carrier lies mainly on the film's atoms beyond the defect's first neighbours at charge −1, in a trap that the film has anyway or that the defect made."]}], "vertical_levels": [{"from_charge": "+1", "to_charge": "+2", "above_valence_edge_in_hse06_ev": 2.79, "below_conduction_edge_in_hse06_ev": 2.43}, {"from_charge": "0", "to_charge": "+1", "above_valence_edge_in_hse06_ev": 3.62, "below_conduction_edge_in_hse06_ev": 1.6}], "u_by_charge_in_hse06_ev": {"+1": 0.63}, "states_in_hse06": [{"charge": "+2", "unpaired_electrons": 0, "lowest_of_the_charges_tried_at_fermi_levels": "below 4.14 eV", "formation_energy_in_r2scan_ev": -2.61, "correction_included_in_hse06_ev": 0.31, "bonds_of_the_added_Ta": "O at 1.92, O at 1.93, O at 1.94, O at 2.05, O at 2.11, O at 2.15 Å", "unpaired_electrons_tried_in_either_method": [0], "starts": {"HSE06": 1, "r²SCAN": 7}, "largest_force_ev_per_angstrom": 0.031, "relaxed_positions_of_atoms_that_moved_over_0.15_angstrom": {"Al2": [2.56, 8.42, 5.06], "Al3": [5.0, 5.51, 8.89], "Al14": [1.14, 6.94, 10.47], "O47": [5.91, 4.02, 8.68], "O49": [2.7, 7.15, 6.32], "O52": [4.03, 8.49, 4.08], "O62": [2.23, 4.35, 5.54], "O66": [0.97, 6.23, 8.83], "O68": [5.27, 6.01, 10.54], "O69": [3.33, 5.14, 8.32], "O72": [10.28, 4.95, 1.93], "O81": [0.98, 3.83, 7.61], "O83": [5.55, 6.7, 7.76], "O89": [1.04, 5.66, 0.07], "O94": [11.4, 6.21, 6.45], "O103": [2.57, 9.91, 5.99], "Ta105": [1.85, 5.65, 7.21]}}, {"charge": "+1", "unpaired_electrons": 1, "carriers": "on or beside the defect", "lowest_of_the_charges_tried_at_fermi_levels": "above 4.14 eV and below 4.66 eV", "formation_energy_in_r2scan_ev": 0.78, "correction_included_in_hse06_ev": 0.04, "bonds_of_the_added_Ta": "O at 1.97, O at 1.99, O at 2.12, O at 2.13, O at 2.16, O at 2.22 Å", "atoms_with_most_spin": [{"atom": "Ta105", "spin": 0.72}], "unpaired_electrons_tried_in_either_method": [1], "starts": {"HSE06": 2, "r²SCAN": 8}, "largest_force_ev_per_angstrom": 0.017, "relaxed_positions_of_atoms_that_moved_over_0.15_angstrom": {"Al2": [2.58, 8.4, 5.02], "Al3": [4.95, 5.41, 8.9], "Al14": [1.14, 6.95, 10.49], "La35": [10.27, 0.91, 11.66], "O47": [6.01, 4.01, 8.67], "O49": [2.74, 7.14, 6.26], "O52": [4.04, 8.49, 4.01], "O55": [8.82, 9.59, 10.99], "O62": [2.29, 4.29, 5.53], "O66": [0.96, 6.11, 8.93], "O68": [5.29, 5.96, 10.53], "O69": [3.34, 4.78, 8.45], "O72": [10.28, 4.93, 1.97], "O81": [0.92, 3.79, 7.6], "O89": [1.04, 5.78, 0.2], "Ta105": [1.86, 5.66, 7.22]}}, {"charge": "0", "unpaired_electrons": 2, "carriers": "on or beside the defect", "formation_energy_in_r2scan_ev": 4.71, "bonds_of_the_added_Ta": "O at 2.04, O at 2.08, O at 2.14, O at 2.25, O at 2.27, O at 2.27 Å", "atoms_with_most_spin": [{"atom": "Ta105", "spin": 1.28}, {"atom": "O69", "spin": 0.11, "from_the_added_atom_angstrom": 2.3, "bonds": "Al at 1.78, Ta at 2.27, La at 2.58, La at 2.85 Å"}], "other_minima": [{"uncorrected_energy_over_this_in_hse06_ev": -0.37, "unpaired_electrons": 2, "carriers": "some trapped elsewhere in the film"}, {"uncorrected_energy_over_this_in_hse06_ev": 0.19, "unpaired_electrons": 0}], "unpaired_electrons_tried_in_either_method": [0, 2], "starts": {"HSE06": 5, "r²SCAN": 14}, "largest_force_ev_per_angstrom": 0.014, "relaxed_positions_of_atoms_that_moved_over_0.15_angstrom": {"Al2": [2.55, 8.42, 4.98], "Al3": [4.94, 5.35, 8.91], "La31": [4.28, 8.63, 7.43], "La35": [10.27, 0.97, 11.66], "O47": [6.06, 3.98, 8.69], "O49": [2.7, 7.2, 6.22], "O52": [4.01, 8.51, 3.97], "O55": [8.8, 9.57, 10.97], "O62": [2.29, 4.25, 5.52], "O66": [0.97, 6.0, 9.09], "O68": [5.33, 5.94, 10.53], "O69": [3.38, 4.55, 8.61], "O81": [0.92, 3.77, 7.59], "O82": [0.32, 10.42, 10.8], "O83": [5.52, 6.53, 7.75], "O89": [1.02, 5.91, 0.4], "Ta105": [1.9, 5.64, 7.27]}}, {"charge": "−1", "unpaired_electrons": 1, "carriers": "some trapped elsewhere in the film", "lowest_of_the_charges_tried_at_fermi_levels": "above 4.66 eV", "formation_energy_in_r2scan_ev": 8.43, "correction_included_in_hse06_ev": 0.17, "bonds_of_the_added_Ta": "O at 2.04, O at 2.10, O at 2.15, O at 2.19, O at 2.20, O at 2.32 Å", "atoms_with_most_spin": [{"atom": "Ta105", "spin": 1.25}, {"atom": "La41", "spin": -0.21, "from_the_added_atom_angstrom": 7.8, "bonds": "O at 2.27, O at 2.30, O at 2.38, O at 2.52, O at 2.53, O at 3.05 Å"}, {"atom": "La26", "spin": -0.17, "from_the_added_atom_angstrom": 6.1, "bonds": "O at 2.18, O at 2.43, O at 2.59, O at 2.60, O at 2.69, O at 2.70, O at 2.73, O at 2.89 Å"}, {"atom": "La39", "spin": -0.12, "from_the_added_atom_angstrom": 4.3, "bonds": "O at 2.35, O at 2.49, O at 2.54, O at 2.62, O at 2.68, O at 2.72, O at 2.82 Å"}], "other_minima": [{"uncorrected_energy_over_this_in_hse06_ev": 0.03, "unpaired_electrons": 3}, {"uncorrected_energy_over_this_in_hse06_ev": 0.61, "unpaired_electrons": 3, "carriers": "on or beside the defect"}, {"uncorrected_energy_over_this_in_hse06_ev": 0.61, "unpaired_electrons": 1, "carriers": "on or beside the defect"}], "unpaired_electrons_tried_in_either_method": [1, 3], "starts": {"HSE06": 7, "r²SCAN": 15}, "largest_force_ev_per_angstrom": 0.014, "relaxed_positions_of_atoms_that_moved_over_0.15_angstrom": {"Al1": [1.55, 2.87, 6.3], "Al2": [2.62, 8.38, 4.93], "Al3": [4.97, 5.36, 8.9], "Al14": [1.13, 6.94, 10.54], "La31": [4.26, 8.63, 7.43], "La35": [10.29, 1.04, 11.74], "La39": [10.32, 4.39, 4.67], "O42": [8.75, -0.09, 1.75], "O47": [6.03, 3.96, 8.68], "O49": [2.89, 7.08, 6.08], "O55": [8.76, 9.48, 10.97], "O57": [11.02, 3.36, 0.29], "O59": [0.09, 11.19, 3.98], "O62": [2.28, 4.29, 5.5], "O66": [0.93, 5.93, 9.11], "O68": [5.33, 5.93, 10.52], "O69": [3.38, 4.67, 8.52], "O70": [0.33, 2.26, 5.18], "O74": [2.88, 9.74, 8.84], "O81": [0.89, 3.82, 7.61], "O82": [0.3, 10.41, 10.83], "O83": [5.52, 6.53, 7.73], "O89": [1.03, 5.94, 0.41], "O94": [11.4, 6.23, 6.5], "O99": [7.99, 7.21, 9.16], "O103": [2.63, 9.85, 5.89]}}]}